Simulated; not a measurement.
{"formula": "Ca3(SeO4)(TeO3)2", "space_group": "P2_1", "property": "band gap", "method": {"name": "HSE06, without phonons or spin–orbit coupling, but for the values that name the coupling", "program": "dft", "known_error": "In our tests on crystals other than halides to which it gave 4 to 6 eV, HSE06 missed 14 measured band gaps by 0.4 eV on average, nearly always too narrow, and 28 edges of absorption by as much, either way."}, "notes": ["HSE06's band edges were sought on its k-mesh, at points where the ground state's bands lie at or near their edges, and where its own levels pointed to a narrower gap. So a place that symmetry doesn't fix is usually taken from those bands, and is only rough.", "The change that spin–orbit coupling makes to the gap is from HSE06 made self-consistent with it.", "Coordinates of k are in the reciprocal axes of the conventional cell."], "structure": {"cell": {"a": 8.39, "b": 5.62, "c": 11.168, "beta": 108.38}, "sites": [["Ca", "2a", 0.0094, 0, 0.1328], ["Ca", "2a", 0.0405, 0.4331, 0.3934], ["Ca", "2a", 0.3239, 0.4759, 0.1996], ["Te", "2a", 0.2649, 0.9856, 0.952], ["Te", "2a", 0.2945, 0.9595, 0.4346], ["Se", "2a", 0.3498, 0.4757, 0.7196], ["O", "2a", 0.0863, 0.8832, 0.8157], ["O", "2a", 0.123, 0.063, 0.4944], ["O", "2a", 0.1607, 0.2282, 0.0181], ["O", "2a", 0.1787, 0.7299, 0.3176], ["O", "2a", 0.2134, 0.3708, 0.7843], ["O", "2a", 0.2139, 0.753, 0.0541], ["O", "2a", 0.252, 0.5935, 0.5806], ["O", "2a", 0.2411, 0.2015, 0.3126], ["O", "2a", 0.4662, 0.6826, 0.8113], ["O", "2a", 0.4688, 0.2561, 0.6997]], "relaxed_in": "r²SCAN", "starting_structure": "a calculated one from the Open Quantum Materials Database"}, "values": {"band_gap_eV": 5.22, "gap_type": "indirect", "valence_top_at": "zone-boundary point k = (0, 0, 0.5)", "conduction_bottom_at": "near k = (0.5, 0.36, 0)", "least_direct_gap_eV": 5.33, "least_direct_gap_at": "near k = (0.5, 0.28, 0)", "band_gap_with_spin_orbit_eV": 5.21, "least_direct_gap_with_spin_orbit_eV": 5.32}, "ground_state": {"method": "r²SCAN", "program": "dft", "energy_above_hull_meV_per_atom": 21, "band_gap_eV": 4.27, "band_gap_with_spin_orbit_eV": 4.26, "magnetic_order": "none"}, "run_times": {"this_property": ["HSE06 single point with band energies, 2 runs (32 atoms, 12 k-points): 40 s (bands at 3 k-points) and 51 s (bands at 8 k-points) on 16 vCPUs (AMD EPYC).", "HSE06+SOC single point with band energies (32 atoms, 12 k-points, bands at 3 k-points): 3.5 min on 32 vCPUs (AMD EPYC).", "Together these used 2.3 vCPU-hours."]}}